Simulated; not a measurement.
{"formula": "TaNbAu2", "space_group": "Cmm2", "property": "plasma frequency and Fermi velocity", "method": {"name": "r²SCAN", "program": "The DFT code and BoltzTraP2 26.3.1", "known_error": "In our tests on 28 metals, its plasma frequencies missed the measured ones by 13% in the median and were mostly too high, most of all in the magnets Fe and FeSn, at 1.7 and 2.6 times the measured."}, "notes": ["BoltzTraP2 interpolated the bands from 1237 irreducible k-points. The sums over the Fermi surface are at 300 K, without spin–orbit coupling. The plasma frequency is Drude's, unscreened. All electrons are taken to have one mean free path λ, which isn't calculated. Correlations that make electrons heavier are left out."], "values": {"plasma_frequency_eV": 5.96, "rms_fermi_velocity_1e5_m_per_s": 6.02, "resistivity_times_mean_free_path_1e-16_ohm_m2": 9.07, "lowest_plasma_frequency_eV": 4.9, "highest_plasma_frequency_eV": 6.65, "resistivity_times_mean_free_path_along_best_axis_1e-16_ohm_m2": 6.71, "resistivity_times_mean_free_path_along_worst_axis_1e-16_ohm_m2": 13.7}, "structure": {"cell": {"a": 3.754, "b": 4.295, "c": 8.754}, "sites": [["Ta", "2a", 0, 0, 0], ["Nb", "2b", 0, 0.5, 0.2558], ["Au", "2a", 0, 0, 0.5001], ["Au", "2b", 0, 0.5, 0.7596]], "relaxed_in": "r²SCAN", "starting_structure": "a calculated one from the Alexandria database"}, "ground_state": {"method": "r²SCAN", "program": "dft", "energy_above_hull_meV_per_atom": 50, "magnetic_order": "none"}, "notes_on_the_results": {"notes": ["The plasma frequency is 6.65 eV along a, 6.18 along b and 4.90 along c, with a root mean square of 5.96. On their own k-mesh, these sums have 0.66 states per eV and atom at the Fermi level.", "The resistivity times λ is 6.71 × 10⁻¹⁶ Ω m² along a, 9.21 along b and 13.7 along c, with a harmonic mean of 9.07."]}, "run_times": {"this_property": ["r²SCAN single point with band energies, 4 runs (4 atoms, 726 k-points): from 22 s (bands at 187 k-points) to 33 s (bands at 320 k-points) on 4 vCPUs (AMD EPYC), summing to 1.8 min.", "r²SCAN single point with band energies (4 atoms, 726 k-points, bands at 1,237 k-points): 12 s on 16 vCPUs (AMD EPYC).", "BoltzTraP2, band interpolation and Boltzmann transport, 3 runs (4 atoms, 4 bands): from 11 s (187 irreducible k-points) to 13 s (1,237 irreducible k-points) on 4 vCPUs (AMD EPYC), summing to 36 s.", "Together these used 13 vCPU-minutes."]}}